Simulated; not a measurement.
{"formula": "NaTaOCl4", "space_group": "C2", "property": "electric field gradients and quadrupole couplings", "method": {"name": "r²SCAN+rVV10", "program": "dft", "known_error": "In our tests on 74 crystals, 83 quadrupole couplings of various elements lay typically 10% from the measured ones, and within 25% four times in five, though small ones can be far off."}, "notes": ["The gradients are for atoms at rest. Vzz is the tensor's principal value of largest size. A coupling is the size of eQVzz/h, for the isotope's tabulated quadrupole moment Q (Stone, IAEA, INDC(NDS)-0833, 2021). A site's number counts its element's sites in the structure's order.", "Spin–orbit coupling is left out, which can move the gradients at and beside Ta. In our tests it moved some heavy elements' by next to nothing, and Bi's in Bi₂Se₃ by over half.", "The remaining notes are on the crystal's structure and ground state.", "The gap of a halide in r²SCAN+rVV10 is typically 25 to 35% too narrow, by our tests."], "caution": "Some of these results are doubtful; see the notes after them.", "structure": {"cell": {"a": 12.415, "b": 3.842, "c": 6.824, "beta": 106.88}, "sites": [["Na", "2a", 0, 0, 0], ["Ta", "2b", 0, 0.4824, 0.5], ["O", "2b", 0, 0.9986, 0.5], ["Cl", "4c", 0.136, 0.5039, 0.3144], ["Cl", "4c", 0.1427, 0.5049, 0.82]], "relaxed_in": "r²SCAN+rVV10", "starting_structure": "a calculated one, made by putting other elements into a structure from the Materials Project or the Crystallography Open Database and relaxing it with the learned potential PET-OMat"}, "values": {"sites": {"Na": {"Vzz_1e21_V_per_m2": -0.188, "asymmetry": 0.98, "isotope": "23Na", "quadrupole_coupling_size_MHz": 0.472, "highest_NQR_line_MHz": 0.271}, "Ta": {"Vzz_1e21_V_per_m2": -58.8, "asymmetry": 0.08, "isotope": "181Ta", "quadrupole_coupling_size_MHz": 4509, "highest_NQR_line_MHz": 966}, "O": {"Vzz_1e21_V_per_m2": -0.87, "asymmetry": 0.63, "isotope": "17O", "quadrupole_coupling_size_MHz": 0.542, "highest_NQR_line_MHz": 0.152}, "Cl1": {"Vzz_1e21_V_per_m2": 7.74, "asymmetry": 0.33, "Vzz_axis": "towards a neighbouring Ta", "isotope": "35Cl", "quadrupole_coupling_size_MHz": 15.3, "highest_NQR_line_MHz": 7.78}, "Cl2": {"Vzz_1e21_V_per_m2": 7.66, "asymmetry": 0.38, "Vzz_axis": "towards a neighbouring Ta", "isotope": "35Cl", "quadrupole_coupling_size_MHz": 15.1, "highest_NQR_line_MHz": 7.74}}}, "ground_state": {"method": "r²SCAN+rVV10", "program": "dft", "energy_above_hull_meV_per_atom": 14, "magnetic_order": "none"}, "notes_on_the_results": {"notes": ["By Löwdin's projections, Cl1's p orbital along the axis of Vzz holds 1.71 electrons, and the two across it 1.86 each on average; Cl2's p orbital along the axis of Vzz holds 1.71 electrons, and the two across it 1.86 each on average. These counts move charge from anions to cations, so they compare only between sites with like neighbours, and to about 0.03 electron. In our tests an imbalance of under 0.2 electron followed the gradient poorly.", "Where the asymmetry is near 1, Vzz's sign and axis say little."]}, "run_times": {"this_property": ["r²SCAN+rVV10 single point with electric field gradients (7 atoms, 240 k-points): 29 s on 4 vCPUs (Intel Xeon).", "r²SCAN+rVV10 single point (7 atoms, 240 k-points): 25 s on 4 vCPUs (Intel Xeon).", "Together these used 3.6 vCPU-minutes."]}}